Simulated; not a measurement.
{"formula": "Ba6Te5Se", "space_group": "C2/m", "property": "refractive index and optical absorption", "method": {"name": "r²SCAN+rVV10 by independent particles, moved to HSE06's gap, without excitons, local fields, phonons or spin–orbit coupling", "program": "dft", "known_error": "In our tests on 54 crystals with direct gaps over 1.2 eV, it missed the refractive index measured below the gap by 3% on average, while Abbe numbers were about a quarter too high, and absorption near the edge was often only half the measured."}, "notes": ["The onsets share the error of HSE06's gap. In our tests on 150 semiconductors to which it gave 1 to 4 eV, HSE06 missed the measured gap by 0.3 eV on average, and was up to about 1 eV too narrow in ionic ones.", "Coordinates of k are in the reciprocal axes of the conventional cell.", "The remaining notes are on the crystal's structure and ground state.", "The gap in r²SCAN+rVV10 is typically 20 to 30% too narrow, by our tests.", "With spin–orbit coupling a gap in r²SCAN+rVV10 is usually too narrow, so it needn't be nearer the real one than the gap without."], "caution": "Some of these results are doubtful; see the notes after them.", "structure": {"cell": {"a": 8.513, "b": 14.741, "c": 8.51, "beta": 109.49}, "sites": [["Ba", "4i", 0.2583, 0, 0.745], ["Ba", "8j", 0.2434, 0.3381, 0.7448], ["Te", "2a", 0, 0, 0], ["Te", "4g", 0, 0.3308, 0], ["Te", "4h", 0, 0.1664, 0.5], ["Se", "2d", 0, 0.5, 0.5]], "relaxed_in": "r²SCAN+rVV10", "starting_structure": "a calculated one from the Alexandria database"}, "values": {"refractive_index_at_long_wavelengths": 2.31, "electronic_permittivity": 5.33, "refractive_index_at_589_nm": 2.51, "birefringence_at_long_wavelengths": 0.001, "birefringence_at_589_nm": 0.002, "abbe_number": null, "onset_of_direct_absorption_at_1_per_μm_eV": 2.7, "onset_above_band_gap_eV": 0.36, "onset_of_direct_absorption_at_10_per_μm_eV": 2.91, "direct_absorption_at_589_nm_per_μm": 0, "efficiency_of_an_ideal_solar_cell_0.5_μm_thick_by_direct_absorption_percent": 7.5}, "ground_state": {"method": "r²SCAN+rVV10", "program": "dft", "energy_above_hull_meV_per_atom": 9, "magnetic_order": "none"}, "notes_on_the_results": {"notes": ["Every transition is moved up by 0.42 eV, which makes the least direct gap 2.68 eV, as in HSE06. The band gap in HSE06 is 2.34 eV, and without phonons nothing is absorbed between the two.", "The transition across r²SCAN+rVV10's least direct gap, at the zone-boundary point k = (0, 1, 0), is allowed: its Kane energy 2|p|²/m is 3.02 eV, as a mean over polarisations. That is summed over the 3 transitions within about 0.03 eV of the lowest.", "The polarisations' onsets lie close together: their spread, from where one reaches 1 per μm to where all do, is 0.01 eV.", "Up to 10 eV, the mean ε₂, smoothed, has peaks of 8.3 at 6.0 eV and 2.2 at 9.5 eV.", "The mean index rises by 0.2405 from 656 to 486 nm, for an Abbe number of 6.3, which doesn't count, since the crystal absorbs at or near those wavelengths.", "Sunlight (AM1.5G) offers 8.3 mA/cm² above the band gap of 2.34 eV, of which a film 500 nm thick on a mirror, with no reflection at its front, absorbs 4.0 by direct transitions. With only the radiative loss of a perfect absorber with that gap, a film's efficiency would be 7.5%. With so indirect a gap a real film also absorbs with a phonon's help, as silicon does, and could be far more efficient.", "Spin–orbit coupling, which is left out, narrows the least direct gap by 0.24 eV, and may move the onsets by as much."]}, "run_times": {"this_property": ["HSE06 single point with band energies (12 atoms, 3×3×3 k-mesh, bands at 5 k-points): 28 s on 32 vCPUs (AMD EPYC).", "r²SCAN+rVV10 single point with independent-particle optics, 2 runs (12 atoms, 36 k-points): 69 s (1 k-point for the optics, 57 empty bands) and 24 min (114 empty bands) on 4 vCPUs (AMD EPYC).", "Together these used 1.9 vCPU-hours."]}}